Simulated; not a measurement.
{"capacitor": "A film of tetragonal (P4mm) PbTiO₃ (001), 21 cation planes thick, ending in TiO₂, at the polar bulk's lattice, between SrO-ended SrRuO₃(001) electrodes", "model": "It's a periodic stack at 0 K, which starts as one domain with abrupt, coherent interfaces, though the search may move their outermost anions. One slab of the electrode joins the film's top to the next image's bottom, which shorts the capacitor. The cell's area is 15.0 Å², each plane has 1 of the film's cations, and the electrodes are strained onto it. All but three planes at each face of the film move sideways as one, so in its middle the octahedra can't tilt, nor the film polarise in its plane. Each electrode is centred on the fourfold axis of a simple perovskite's cell, and the stack is held to whatever symmetry it has.", "method": "Plane-wave PAW DFT in VASP 6.6.1 at 520 eV, with 6 irreducible k-points, Gaussian smearing of 0.15 eV and no spin. For each face the learned potential PET-MAD proposed structures, from the registries that keep a simple perovskite's fourfold axis, at one orientation of the electrode. The whole stack's atoms and its third cell vector were then relaxed in r²SCAN+rVV10, with PET-MAD proposing the steps. Every other method is a single point on that structure. A barrier is the distance from the Fermi level to the film's band edge, extrapolated to its outermost cations along the straight line of the electrostatic potential at its middle's atoms, whose slope is the field. In a polar (001) fluorite that line is fitted with a tail from each face, which falls to 31% a plane, so its field is the one that the middle would have without the faces' distortions. r²SCAN+rVV10's edges are those of a crystal that repeats the film's middle, on a Γ-centred mesh and without spin–orbit coupling. Each other method's edges are those, moved by its difference from r²SCAN+rVV10 in the bulk. r²SCAN+rVV10, PBEsol, LDA and RPBE, whose gaps are too small, are each self-consistent in the whole stack, as is TASK, whose gap is wider. The values with HSE06's edges keep r²SCAN+rVV10's potential and Fermi level in the stack. HSE06's shift of the bulk's edges is calculated with the PAW file Pb_d, and everything else with Pb_d_GW. The polarisation is the Berry phase of the crystal that repeats the middle, and the displacement field adds the electrons' response to the film's field, by PBEsol's optical permittivity. A layer's offset is null where it lacks a fifth or more of the bulk's anions. A contact is a pair within 1.2 times the sum of its covalent radii, and isn't a bond where anions lie between two metals.", "known_errors": "These ideal interfaces miss our marks against measured ones, which are rough, oxidised and full of defects. Our 52 barriers with HSE06's edges are a mean of 0.6 eV (28%) off, counting three that we couldn't calculate as wholly wrong, and their changes between electrodes 0.47 eV (94%), with 71% of signs right. In GaN the Fermi level always came out too near the valence band, by up to 1.2 eV. In our own tests, HSE06 in the whole stack differed from its edges alone by a mean of 0.15 eV, and by up to 0.7 (25%). An electrode twice as thick moved two stacks' barriers by up to 0.07 eV (3%), and Quantum ESPRESSO matched VASP's PBEsol barriers to a mean of 0.01 eV (under 1%). The barriers' changes on switching also miss our mark. Eight are a mean of 0.7 eV (130%) from measured ones, which is worse than guessing no change. SrRuO₃'s screening length on BaTiO₃ is 2.1 and 3.4 times two measured ones. An electrode twice as thick moved two stacks' changes by 0.05 eV (14 and 10%). Faces of nearly the same energy can have very different barriers, and the search can miss a lower one. Between HfO₂, Hf₀.₅Zr₀.₅O₂ and ZrO₂ on one electrode, beyond the usual shift between those films, 30% of the barriers differed by over 0.25 eV (14% of their mean), and the worst by 2.5 eV, which can reverse the change on switching. So such a difference may come from the face that was found, and not from the film or electrode.", "numerical_checks": "The relaxation took 13 DFT points, and left a largest force of 0.016 eV/Å. A single point with spin ended with moments of up to 1.59 µB, on Ru, and an energy 0.739 eV a cell lower. A finer k-mesh moves PBEsol's barriers by up to 0.089 eV (5.3% of its gap), and the voltage across the film from -1.464 to -1.385 V (by 5%). Spin moves r²SCAN+rVV10's barriers by up to 0.236 eV (11.6% of its gap), and the voltage across the film from -1.768 to -1.547 V (by 13%).", "doubts": ["Some of these results are doubtful; see the notes after them."], "the_film's_bulk": {"lattice": "stress-free", "atoms_in_its_cell": 5, "that_cell's_r²SCAN+rVV10_edges_A": [3.879, 3.879, 4.179], "angles_deg": [90.0, 90.0, 90.0], "gaps_eV": {"r²SCAN+rVV10": 2.04, "PBEsol": 1.7, "LDA": 1.64, "RPBE": 1.78, "TASK": 2.55, "HSE06": 2.94}, "the_polar_phase's_r²SCAN+rVV10_polarisation_across_the_film_uC_per_cm2": 91.8, "its_PBEsol_optical_permittivity": 6.77}, "the_electrodes": {"crystal": "cubic perovskite SrRuO₃", "face": "SrO-ended SrRuO₃(001)", "r²SCAN+rVV10_bulk_a_b_c_A": [3.919, 3.919, 3.919], "principal_strains_to_fit_the_film_percent": [-1.0, -1.0], "atomic_planes": 7, "atoms_in_its_first_plane": {"Sr": 1, "O": 1}}, "on_switching": {"about": "The downward state is the upward one inverted. Each electrode keeps one registry in both polarities, but its bonding can change. The effective screening length is ε₀ times the barrier's change over the displacement field's, and is negative where that bonding outweighs the imperfect screening.", "either_electrode": {"electron_barrier_with_the_polarisation_pointing_away_less_towards_it_eV": {"the_methods_agree_in_sign": "yes", "PBEsol_on_a_finer_k-mesh": 1.38, "r²SCAN+rVV10_with_spin": 1.55}}}, "polarised_upwards": {"outcome": "It stays polar, with 58% of the bulk's polarisation across its middle.", "between_the_outermost_cation_planes_A": 40.2, "barriers_at_the_bottom_and_top_eV": {"HSE06's edges on r²SCAN+rVV10's line-up": {"for_electrons": [2.11], "for_holes": [0.73]}, "r²SCAN+rVV10": {"for_electrons": [1.59, -0.18], "for_holes": [0.35, 2.12]}, "PBEsol": {"for_electrons": [1.23, -0.23], "for_holes": [0.36, 1.83]}, "LDA": {"for_electrons": [1.18, -0.24], "for_holes": [0.35, 1.78]}, "RPBE": {"for_electrons": [1.3, -0.22], "for_holes": [0.38, 1.9]}, "TASK": {"for_electrons": [1.84, -0.13], "for_holes": [0.61, 2.58]}, "PBEsol_on_a_finer_k-mesh": {"for_electrons": [1.24, -0.14], "for_holes": [0.35, 1.74]}, "r²SCAN+rVV10_with_spin": {"for_electrons": [1.35, -0.2], "for_holes": [0.59, 2.14]}}, "r²SCAN+rVV10_in_the_middle": {"upward_polarisation_of_its_structure_at_no_field_uC_per_cm2": 53.3, "upward_displacement_field_uC_per_cm2": 50.6, "strain_across_the_film_percent": -3.8}, "r²SCAN+rVV10_cation_planes_from_the_bottom": {"height_A": [0.0, 2.06, 4.02, 6.09, 8.04, 10.11, 12.06, 14.13, 16.08, 18.16, 20.1, 22.18, 24.13, 26.2, 28.15, 30.22, 32.17, 34.24, 36.19, 38.26, 40.2], "cations'_offset_above_their_layer's_anions_A": [0.21, 0.22, 0.19, 0.23, 0.19, 0.23, 0.19, 0.23, 0.19, 0.23, 0.19, 0.23, 0.19, 0.23, 0.19, 0.23, 0.19, 0.23, 0.19, 0.23, 0.15], "that_offset_in_the_bulk_A": [0.34, 0.47, 0.34, 0.47, 0.34, 0.47, 0.34, 0.47, 0.34, 0.47, 0.34, 0.47, 0.34, 0.47, 0.34, 0.47, 0.34, 0.47, 0.34, 0.47, 0.34], "states_at_the_Fermi_level_per_eV_and_cation": [0.011, 0.0022, 0.00023, 7.6e-05, 1.1e-05, 2.1e-06, 5.1e-07, 1.4e-07, 4.5e-08, 3.9e-08, 6.6e-08, 2.4e-07, 4.2e-07, 2e-06, 8.6e-06, 1.7e-05, 0.00032, 0.00023, 0.029, 0.0022, 0.049], "cations'_mean_Bader_charge_e": [2.31, 1.44, 2.32, 1.44, 2.32, 1.44, 2.32, 1.44, 2.32, 1.44, 2.32, 1.44, 2.32, 1.44, 2.32, 1.44, 2.32, 1.44, 2.32, 1.43, 2.29]}, "r²SCAN+rVV10_interfaces": {"bottom": {"outermost_cations_to_the_electrode's_first_plane_A": 2.04, "that_plane's_buckling_A": 0.21, "outermost_non-metals'_heights_beyond_those_cations_A": {"O": [0.21, 0.21]}, "contacts_from_the_film_to_the_electrode": [{"pair": "Ti–O", "per_nm2": 6.6, "shortest_and_mean_A": [2.15, 2.15]}, {"pair": "O–Sr", "per_nm2": 26.6, "shortest_and_mean_A": [2.6, 2.6]}, {"pair": "Ti–Sr", "per_nm2": 26.6, "shortest_and_mean_A": [3.36, 3.36]}, {"pair": "Pb–Sr", "per_nm2": 6.6, "shortest_and_mean_A": [4.0, 4.0]}], "Bader_charge_of_the_electrode's_nearer_half_e_per_nm2": 2.26, "outermost_non-metals'_mean_Bader_charges_e": {"O": -1.29}, "search": "Of 2 structures relaxed on PET-MAD, no other was distinct and low enough to try in DFT."}, "top": {"outermost_cations_to_the_electrode's_first_plane_A": 1.93, "that_plane's_buckling_A": 0.23, "outermost_non-metals'_heights_beyond_those_cations_A": {"O": [-0.15, -0.15]}, "contacts_from_the_film_to_the_electrode": [{"pair": "Ti–O", "per_nm2": 6.6, "shortest_and_mean_A": [1.82, 1.82]}, {"pair": "O–Sr", "per_nm2": 26.6, "shortest_and_mean_A": [2.93, 2.93]}, {"pair": "Ti–Sr", "per_nm2": 26.6, "shortest_and_mean_A": [3.42, 3.42]}, {"pair": "Pb–Sr", "per_nm2": 6.6, "shortest_and_mean_A": [3.98, 3.98]}], "Bader_charge_of_the_electrode's_nearer_half_e_per_nm2": 0.18, "outermost_non-metals'_mean_Bader_charges_e": {"O": -1.29}, "search": "Of 2 structures relaxed on PET-MAD, no other was distinct and low enough to try in DFT."}}, "r²SCAN+rVV10_structure": {"formula": "Ti11O42Pb10Sr4Ru3", "cell_A": [[3.879, 0.0, 0.0], [0.0, 3.879, 0.0], [0.0, 0.0, 56.231]], "atoms_x_y_z_A": "O 1.94 1.94 -6.16; Sr 0.00 0.00 -6.08; O 0.00 1.94 -4.16; O 1.94 0.00 -4.16; Ru 1.94 1.94 -4.07; O 1.94 1.94 -2.15; Sr 0.00 0.00 -1.94; O 1.94 0.00 -0.21; O 0.00 1.94 -0.21; Ti 1.94 1.94 0.00; O 1.94 1.94 1.84; Pb 0.00 0.00 2.06; O 1.94 0.00 3.83; O 0.00 1.94 3.83; Ti 1.94 1.94 4.02; O 1.94 1.94 5.86; Pb 0.00 0.00 6.09; O 1.94 0.00 7.85; O 0.00 1.94 7.85; Ti 1.94 1.94 8.04; O 1.94 1.94 9.89; Pb 0.00 0.00 10.11; O 1.94 0.00 11.87; O 0.00 1.94 11.87; Ti 1.94 1.94 12.06; O 1.94 1.94 13.91; Pb 0.00 0.00 14.13; O 1.94 0.00 15.89; O 0.00 1.94 15.89; Ti 1.94 1.94 16.08; O 1.94 1.94 17.93; Pb 0.00 0.00 18.16; O 1.94 0.00 19.91; O 0.00 1.94 19.91; Ti 1.94 1.94 20.10; O 1.94 1.94 21.95; Pb 0.00 0.00 22.18; O 1.94 0.00 23.93; O 0.00 1.94 23.93; Ti 1.94 1.94 24.13; O 1.94 1.94 25.97; Pb 0.00 0.00 26.20; O 1.94 0.00 27.96; O 0.00 1.94 27.96; Ti 1.94 1.94 28.15; O 1.94 1.94 29.99; Pb 0.00 0.00 30.22; O 1.94 0.00 31.98; O 0.00 1.94 31.98; Ti 1.94 1.94 32.17; O 1.94 1.94 34.01; Pb 0.00 0.00 34.24; O 1.94 0.00 36.00; O 0.00 1.94 36.00; Ti 1.94 1.94 36.19; O 1.94 1.94 38.03; Pb 0.00 0.00 38.26; O 1.94 0.00 40.04; O 0.00 1.94 40.04; Ti 1.94 1.94 40.20; O 1.94 1.94 42.01; Sr 0.00 0.00 42.24; O 0.00 1.94 43.99; O 1.94 0.00 43.99; Ru 1.94 1.94 44.08; O 1.94 1.94 46.06; Sr 0.00 0.00 46.14; O 0.00 1.94 48.06; O 1.94 0.00 48.06; Ru 1.94 1.94 48.10"}}, "notes_on_the_results": {"doubts": ["In this stack, spin moves r²SCAN+rVV10's barriers by up to 0.236 eV (11.6% of its gap), and the voltage across the film from -1.768 to -1.547 V (by 13%).", "In this stack, in r²SCAN+rVV10 a band edge at a face is past the Fermi level, so carriers have spilled into the film. "]}, "run_times": ["r²SCAN+rVV10 relaxation of the film's bulk crystal in VASP (5 atoms): 538 s on 32 vCPUs (AMD EPYC).", "r²SCAN+rVV10, PBEsol, LDA, RPBE, TASK band edges of the film's bulk crystal in VASP (5 atoms): 48 s on 32 vCPUs (AMD EPYC).", "r²SCAN+rVV10, HSE06 band edges of the film's bulk crystal in VASP (5 atoms): 689 s on 32 vCPUs (AMD EPYC).", "r²SCAN+rVV10 Berry phases and PBEsol optical permittivity of the film's bulk crystal in VASP (5 atoms): 880 s on 32 vCPUs (AMD EPYC).", "r²SCAN+rVV10 relaxation of an electrode's bulk crystal in VASP (5 atoms): 482 s on 16 vCPUs (AMD EPYC).", "search for an interface's structure with the learned potential PET-MAD, 2 runs (35 atoms): 51 to 52 s each on 8 vCPUs (AMD EPYC).", "first relaxation of a capacitor with the learned potential PET-MAD (70 atoms): 23 s on 8 vCPUs (Intel Xeon).", "r²SCAN+rVV10 relaxation of a capacitor in VASP, with steps from PET-MAD, 2 runs (70 atoms): 2,346 to 3,126 s each on 32 vCPUs (AMD EPYC).", "r²SCAN+rVV10 single point of a capacitor in VASP, with Bader charges by critic2 (70 atoms): 629 s on 32 vCPUs (AMD EPYC).", "PBEsol, LDA, RPBE single points of a capacitor in VASP (70 atoms): 688 s on 32 vCPUs (AMD EPYC).", "PBEsol single point of a capacitor in VASP (70 atoms): 468 s on 32 vCPUs (AMD EPYC).", "r²SCAN+rVV10 single point of a capacitor with spin in VASP (70 atoms): 1,881 s on 32 vCPUs (AMD EPYC).", "TASK single point of a capacitor in VASP (70 atoms): 428 s on 32 vCPUs (AMD EPYC).", "r²SCAN+rVV10 band edges and Berry phase of a crystal that repeats the film's middle in VASP (5 atoms): 141 s on 32 vCPUs (AMD EPYC)."]}